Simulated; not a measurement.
{"formula": "Nb2O5", "space_group": "P2_1/m", "property": "spin–orbit splittings at the band edges", "method": {"name": "r²SCAN with spin–orbit coupling", "program": "dft", "known_error": "In our tests on 11 semiconductors with no atom heavier than tellurium, r²SCAN's split-off energies were typically 5% under the measured ones (in Carrier and Wei, arXiv:cond-mat/0403409), while its gaps are usually too narrow, and its spin splittings have had only one test against measurement (Sakano et al., arXiv:1205.3005)."}, "notes": ["The bands, and so the gap, were made self-consistent with spin–orbit coupling, with no atom moved.", "The crystal has an inversion, which with time reversal keeps every level twofold, so no band's spins are split.", "Coordinates of k are in the reciprocal axes of the conventional cell.", "The remaining notes are on the crystal's structure and ground state.", "In a wide-gap oxide of Ti, V, Nb, Ta, Mo or W, the gap in r²SCAN+rVV10 is typically 0 to 15% below the measured edge of absorption, by our tests."], "caution": "The crystal's structure or ground state is in some doubt; see the notes after the results.", "values": {"r²SCAN_gap_without_the_coupling_eV": 3.06, "r²SCAN_gap_with_the_coupling_eV": 3.06, "valence_top_at": "zone-boundary point k = (0.5, 0, −0.5)", "conduction_bottom_at": "near k = (0.02, 0, −0.12)", "valence_spin_splitting_meV": 0, "valence_spin_splitting_coefficient_α_eV_Å": 0, "conduction_spin_splitting_meV": 0, "conduction_spin_splitting_coefficient_α_eV_Å": 0}, "measured": ["Measured on Nb2O5 (phase not stated): band gap 3.4 eV (n-type).", "Measured on Nb2O5 (phase not stated): band gap 3.4 eV (approximate).", "Measured on Nb2O5 (Pbam): band gap 3.35 eV (powder, diffuse reflectance)."], "structure": {"cell": {"a": 6.658, "b": 3.792, "c": 6.843, "beta": 90.36}, "sites": [["Nb", "2e", 0.1984, 0.25, 0.106], ["Nb", "2e", 0.734, 0.25, 0.3088], ["O", "2e", 0.0327, 0.25, 0.3223], ["O", "2e", 0.251, 0.25, 0.7914], ["O", "2e", 0.459, 0.25, 0.1729], ["O", "2e", 0.6712, 0.25, 0.5511], ["O", "2e", 0.8585, 0.25, 0.9682]], "relaxed_in": "r²SCAN+rVV10", "starting_structure": "a calculated one from the Materials Project"}, "ground_state": {"method": "r²SCAN+rVV10", "program": "dft", "energy_above_hull_meV_per_atom": 68, "magnetic_order": "none"}, "notes_on_the_results": {"notes": ["Without the coupling, neither edge is a threefold level that lies clear of the other bands, so no split-off energy is given.", "The remaining notes are on the crystal's structure and ground state.", "The crystal's relaxation moved far from the starting structure.", "The crystal lies 68 meV per atom above another structure of this formula, a measured one (COD 1528678) in space group C2/c."]}, "run_times": {"this_property": ["r²SCAN single point, 2 runs (14 atoms): 4 s (48 k-points) and 16 s (216 k-points) on 4 vCPUs (AMD EPYC).", "r²SCAN single point with band energies (14 atoms, 48 k-points, bands at 113 k-points): 7 s on 16 vCPUs (AMD EPYC).", "r²SCAN single point with band energies, 2 runs (14 atoms, 48 k-points): 4 s (bands at 11 k-points) and 15 s (bands at 70 k-points) on 4 vCPUs (AMD EPYC).", "r²SCAN+SOC single point with band energies (14 atoms, 48 k-points, with a search for the band edges over many further k-points): 9 s on 16 vCPUs (AMD EPYC).", "Together these used 6.9 vCPU-minutes."]}}